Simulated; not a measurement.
{"formula": "SrHf3N4", "space_group": "P6_3/mmc", "property": "band gap", "method": {"name": "HSE06, without phonons or spin–orbit coupling", "program": "dft", "known_error": "In our tests HSE06 closed several narrow gaps, of up to 0.3 eV, and an optical one of 0.75 eV. A zero can also be false where the real crystal has a lower symmetry."}, "notes": ["The calculation keeps the crystal's symmetry, so it could miss a gap that needs orbitals or charges to order, or atoms to pair."], "values": {"band_gap_eV": 0.0}, "structure": {"cell": {"a": 3.255, "c": 22.298}, "sites": [["Sr", "2c", "1/3", "2/3", 0.25], ["Hf", "2a", 0, 0, 0], ["Hf", "4f", "1/3", "2/3", 0.6179], ["N", "4e", 0, 0, 0.1689], ["N", "4f", "1/3", "2/3", 0.0582]], "relaxed_in": "r²SCAN", "starting_structure": "a calculated one from the Alexandria database"}, "ground_state": {"method": "r²SCAN", "program": "dft", "energy_above_hull_meV_per_atom": 14, "band_gap_eV": 0.0, "band_gap_with_spin_orbit_eV": 0.0, "magnetic_order": "none"}, "run_times": {"this_property": ["HSE06 single point with band energies (16 atoms, 128 k-points, bands at 5 k-points): 6.2 min on 16 vCPUs (Intel Xeon)."]}}